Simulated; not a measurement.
{"formula": "CaRh2", "space_group": "Fd-3m", "property": "plasma frequency and Fermi velocity", "method": {"name": "r²SCAN", "program": "The DFT code and BoltzTraP2 26.3.1", "known_error": "In our tests on 28 metals, its plasma frequencies missed the measured ones by 13% in the median and were mostly too high, most of all in the magnets Fe and FeSn, at 1.7 and 2.6 times the measured."}, "notes": ["BoltzTraP2 interpolated the bands from 73 irreducible k-points. The sums over the Fermi surface are at 300 K, without spin–orbit coupling. The plasma frequency is Drude's, unscreened. All electrons are taken to have one mean free path λ, which isn't calculated. Correlations that make electrons heavier are left out.", "The remaining notes are on the crystal's structure and ground state.", "A real form can lie above another if it is made at high pressure or temperature. DFT can also misrank two forms, as r²SCAN puts rutile above anatase, and hcp Co above bcc."], "caution": "The crystal's structure or ground state is in some doubt; see the notes after the results.", "values": {"plasma_frequency_eV": 4.75, "rms_fermi_velocity_1e5_m_per_s": 3.61, "resistivity_times_mean_free_path_1e-16_ohm_m2": 9.3}, "structure": {"origin_choice": 2, "cell": {"a": 7.502}, "sites": [["Ca", "8a", 0.125, 0.125, 0.125], ["Rh", "16d", 0.5, 0.5, 0.5]], "relaxed_in": "r²SCAN", "starting_structure": "a calculated one from the Materials Project"}, "ground_state": {"method": "r²SCAN", "program": "dft", "energy_above_hull_meV_per_atom": 7, "magnetic_order": "none"}, "notes_on_the_results": {"notes": ["The remaining notes are on the crystal's structure and ground state.", "The crystal lies 7 meV per atom above another structure of this formula, one built by analogy with a form of Ca₂RhAl₃, in space group P6_3/mmc."]}, "run_times": {"this_property": ["r²SCAN single point with band energies, 3 runs (6 atoms, 432 k-points): from 3 s (bands at 35 k-points) to 9 s (bands at 320 k-points) on 4 vCPUs (AMD EPYC), summing to 16 s.", "BoltzTraP2, band interpolation and Boltzmann transport, 2 runs (6 atoms, 12 bands): 16 s (73 irreducible k-points) and 17 s (35 irreducible k-points) on 4 vCPUs (AMD EPYC).", "Together these used 3.3 vCPU-minutes."]}}